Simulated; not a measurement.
{"formula": "EuVF6", "space_group": "R-3", "property": "orbital make-up of the electronic states", "method": {"name": "r²SCAN+U (U = 1 eV on V), with Löwdin's projections of the states", "program": "our DFT code", "known_error": "In our tests on eleven compounds of Cr to Ni, VASP's U, which acts on other orbitals than our DFT code's, gave the d states 1 to 9 points more of the valence edge, in one made the lowest empty state another band's, and moved the d states' centre up by up to 0.4 eV and the anion's p down by up to 0.6 in the five where those were compared, while another choice of orbitals often changes a share by 10 to 60% of itself."}, "notes": ["Our DFT code projects the states on free atoms' orbitals, made orthogonal by Löwdin's method, and our own script averages over energy, so counts and shares are approximate.", "A shell's centre is the mean energy of the middle 80% of its filled states, over all its element's atoms, and its marks are the means around their 10% and 90% points. Its count includes its share of the bonds, so a formally empty shell has one too.", "What a shell has below the lowest energy that is counted, as in the 2s bands of N, O and F, is left out, so its count can be short.", "Energies are from the Fermi level, and states are counted down to −12 eV. A shell may have gaps between its marks, so its centre is a mean and needn't be a level. Weight in a distant band can pull a mark far out, and the centre too.", "The U lowers the filled states of the shell that it acts on and raises the empty ones, so these figures depend on its size.", "Densities of states are of both spins, and are converged to about 5%, except beside narrow peaks and in dips. Those at the Fermi level are averaged over about 0.1 eV, so beside a steep edge they take in its tail.", "The rest of the states lies in shells that aren't named, such as most elements' outer s, or in no orbital, as between the atoms. Most metals' empty p shells aren't projected on, so their neighbours' counts and shares take in part of that weight.", "The d shell of Eu is wide enough to take in part of the neighbours' states, so its weight in the filled states and at the Fermi level can be too high.", "These states are calculated without spin–orbit coupling, which would split Eu 4f.", "The remaining notes are on the crystal's structure and ground state.", "r²SCAN can make the volume of a compound of divalent Eu 5% too small. It also binds trivalent Eu too weakly, by about 0.6 eV for each Eu atom beyond its usual error, in our test against measurement.", "r²SCAN+U can choose the wrong magnetic order, or give one to a crystal that really has none."], "caution": "The crystal's structure or ground state is in some doubt; see the notes after the results.", "values": {"filled_shells": {"Eu 5d": {"electrons_per_atom": 0.8, "centre_eV": -5.39, "lower_mark_eV": -6.4, "upper_mark_eV": -4.1}, "Eu 4f": {"electrons_per_atom": 6.3, "centre_eV": -1.04, "lower_mark_eV": -1.6, "upper_mark_eV": -0.6}, "V 3d": {"electrons_per_atom": 2.8, "centre_eV": -3.16, "lower_mark_eV": -6.3, "upper_mark_eV": -0.1}, "F 2p": {"electrons_per_atom": 5.6, "centre_eV": -4.86, "lower_mark_eV": -6.2, "upper_mark_eV": -3.9}}, "states_at_the_fermi_level_per_eV_per_atom": 0.61, "mean_states_per_eV_per_atom_in_ranges_from_the_fermi_level": {"−1.5 to 0 eV": 0.67, "−0.3 to 0 eV": 0.42, "0 to 0.3 eV": 0.41, "0 to 1.5 eV": 0.17}, "shares_at_the_fermi_level_percent": {"Eu 4f": 57, "V 3d": 31, "F 2p": 10, "the rest": 1}, "states_at_the_fermi_level_per_eV_per_atom_of_its_element": {"Eu 5d": 0.017, "Eu 4f": 2.79, "V 3d": 1.53, "F 2p": 0.083}}, "structure": {"cell": {"a": 5.39, "c": 14.739}, "sites": [["Eu", "3a", 0, 0, 0], ["V", "3b", 0, 0, 0.5], ["F", "18f", 0.0362, 0.3909, 0.2425]], "relaxed_in": "r²SCAN+U (U = 1 eV on V)", "starting_structure": "a calculated one, made by putting other elements into a structure from the Materials Project or the Crystallography Open Database and relaxing it with the learned potential PET-OMat"}, "ground_state": {"method": "r²SCAN+U", "program": "our DFT code", "energy_above_hull_meV_per_atom": 35, "magnetic_order": "ferromagnetic", "kind_of_order_is_decided_in_this_method": false}, "notes_on_the_results": {"notes": ["Within 1.5 eV of the Fermi level the density of states, per eV and atom and averaged over about 0.1 eV, is highest (1.49) at −0.80 eV. It stays above half of that from −0.93 to −0.68 eV. Unaveraged, it is under 0.002, as in a gap or a very light band, from about +0.26 to +1.26 eV.", "The remaining notes are on the crystal's structure and ground state.", "The crystal's relaxation moved far from the starting structure.", "Its Eu has a moment of about 6 μB, which marks it as trivalent, or nearly so. The real trivalent ion has no moment in its ground state, since its orbital moment, which is left out here, cancels its spin. r²SCAN+U also puts its one empty majority-spin 4f level at or just above the Fermi level, which closes any real gap or makes it far too narrow.", "The magnetic order is undecided, since the lowest states are too close to rank with confidence.", "In its magnetic order, a distortion strains the crystal by up to 2.5% and shifts atoms by up to 0.06 Å, which is averaged out in the structure that is given.", "The electrons with a U may settle in several states, and this is the lowest that a search found in this cell.", "r²SCAN puts europium's filled 4f states too high, which often closes a gap, and then makes its magnetic order unreliable. In that functional the crystal's electrons nearly fill whole bands, so the real one may well be a semiconductor."]}, "run_times": {"this_property": ["Our DFT code, r²SCAN+U single point with density of states (8 atoms, 448 k-points, 3,150-point k-mesh for the density of states, spin-polarised): 2.8 min on 16 vCPUs (Intel Xeon)."]}}